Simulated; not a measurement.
{"formula": "Ge2ON2", "space_group": "Imm2", "property": "electric field gradients and quadrupole couplings", "method": {"name": "r²SCAN", "program": "dft", "known_error": "In our tests on 74 crystals, 83 quadrupole couplings of various elements lay typically 10% from the measured ones, and within 25% four times in five, though small ones can be far off."}, "notes": ["The gradients are for atoms at rest. Vzz is the tensor's principal value of largest size. A coupling is the size of eQVzz/h, for the isotope's tabulated quadrupole moment Q (Stone, IAEA, INDC(NDS)-0833, 2021).", "The remaining notes are on the crystal's structure and ground state.", "The gap in r²SCAN is typically 20 to 30% too narrow, by our tests."], "caution": "The crystal's structure or ground state is in some doubt; see the notes after the results.", "structure": {"cell": {"a": 3.067, "b": 9.223, "c": 4.873}, "sites": [["Ge", "4d", 0, 0.1756, 0], ["O", "2a", 0, 0, 0.1405], ["N", "4d", 0, 0.2948, 0.3039]], "relaxed_in": "r²SCAN", "starting_structure": "a calculated one from the Alexandria database"}, "values": {"sites": {"Ge": {"Vzz_1e21_V_per_m2": -2.78, "asymmetry": 0.72, "isotope": "73Ge", "quadrupole_coupling_size_MHz": 13.2, "highest_NQR_line_MHz": 2.1}, "O": {"Vzz_1e21_V_per_m2": 12.0, "asymmetry": 0.47, "isotope": "17O", "quadrupole_coupling_size_MHz": 7.45, "highest_NQR_line_MHz": 2.15}, "N": {"Vzz_1e21_V_per_m2": -7.95, "asymmetry": 0.08, "Vzz_axis": "at 83° to its shortest bond (to Ge)", "isotope": "14N", "quadrupole_coupling_size_MHz": 3.93, "highest_NQR_line_MHz": 3.02}}}, "ground_state": {"method": "r²SCAN", "program": "dft", "energy_above_hull_meV_per_atom": 31, "magnetic_order": "none"}, "notes_on_the_results": {"notes": ["Among the atoms of N, Vzz lies along 2 different directions.", "By Löwdin's projections, N's p orbital along the axis of Vzz holds 1.73 electrons, and the two across it 1.37 each on average. These counts move charge from anions to cations, so they compare only between sites with like neighbours, and to about 0.03 electron. In our tests such counts followed large changes of a gradient, but not always those of about 10%.", "The remaining notes are on the crystal's structure and ground state.", "Another structure of this formula, a measured one (COD 1001224) in space group Cmc2_1, lies 26 meV per atom below the crystal."]}, "run_times": {"this_property": ["r²SCAN single point with electric field gradients (5 atoms, 540 k-points): 8 s on 4 vCPUs (AMD EPYC).", "r²SCAN single point (5 atoms, 540 k-points): 10 s on 4 vCPUs (AMD EPYC).", "Together these used 72 vCPU-seconds."]}}